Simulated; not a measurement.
{"formula": "La4YGa5", "space_group": "P4/mmm", "property": "relaxed structure and formation energy", "method": {"name": "r²SCAN", "program": "dft", "known_error": "On alloys and other crystals with few anions or none in our tests, it missed measured formation enthalpies by 0.05 eV per atom and volumes by 1.5% on average. Its competing phases and elements may have used any of our builds. Put on one zero, their energies agreed within 0.13 meV per atom in nine of ten, but about one magnetic run in fifty ended in another state."}, "notes": ["The hull is built from a list of measured and predicted phases of these elements, in the same method. Most of those were relaxed by a learned potential and then loosely by DFT, which in a few left the potential's cell as it was.", "In our tests the cohesive energies of 22 transition metals missed by 0.4 eV per atom on average, and a compound carries its elements' errors in proportion.", "The states at the Fermi level are averaged over about 0.1 eV.", "A label such as La1 counts that element's sites, in the structure's order.", "The formation energy is relative to double hcp La, hcp Y (ferromagnetic in r²SCAN, unlike the real metal; the moments lower that metal by about 40 meV per Y atom) and α-Ga.", "Our list of phases has no other structure of this formula, so none was compared."], "values": {"formation_energy_eV_per_atom": -0.631, "energy_above_hull_meV_per_atom": 74, "cohesive_energy_eV_per_atom": 4.03, "band_gap_eV": 0.0, "states_at_fermi_level_per_eV_per_atom": 0.45, "unenhanced_sommerfeld_coefficient_mJ_per_K2_per_mol_of_atoms": 1.06, "density_g_per_cm3": 6.35, "volume_Å3_per_atom": 25.95, "magnetic_order": "none", "dimensions_of_bonding": 3, "is_polar": false, "nearest_neighbours_Å": {"Y–Ga": 3.08, "La–Ga": 3.25}, "neighbours": {"La1": "8 Ga (4 at 3.25 and 4 at 3.31 Å), 1 Y at 3.62 Å and 5 La (4 at 3.72 and 1 at 3.85 Å)", "La2": "8 Ga at 3.26 Å and 6 La (4 at 3.72, 1 at 3.84 and 1 at 3.85 Å)", "Y": "8 Ga at 3.08 Å and 2 La at 3.62 Å", "Ga1": "8 La at 3.26 Å", "Ga2": "4 Y at 3.08 Å, 1 Ga at 3.23 Å and 4 La at 3.31 Å", "Ga3": "8 La (4 at 3.25 and 4 at 3.26 Å)"}, "shortest_distances_of_other_pairs_Å": {"Y–Y": 3.72}, "lowest_mixture_of_other_formulas": [{"formula": "LaGa", "space_group": "Cmcm", "share_of_atoms": 0.8, "formation_energy_eV_per_atom": -0.69, "structure_is_from": "the Materials Project"}, {"formula": "YGa", "space_group": "Cmcm", "share_of_atoms": 0.2, "formation_energy_eV_per_atom": -0.764, "structure_is_from": "the Materials Project"}], "energy_above_that_mixture_meV_per_atom": 74}, "structure": {"cell": {"a": 3.719, "c": 18.765}, "sites": [["La", "2g", 0, 0, 0.1928], ["La", "2g", 0, 0, 0.3978], ["Y", "1a", 0, 0, 0], ["Ga", "1d", 0.5, 0.5, 0.5], ["Ga", "2h", 0.5, 0.5, 0.086], ["Ga", "2h", 0.5, 0.5, 0.295]], "relaxed_in": "r²SCAN", "before_relaxation": {"source": "a calculated one from the Alexandria database", "space_group": "P4/mmm", "cell": {"a": 3.717, "c": 18.829}, "sites": [["La", "2g", 0, 0, 0.1935], ["La", "2g", 0, 0, 0.398], ["Y", "1a", 0, 0, 0], ["Ga", "1d", 0.5, 0.5, 0.5], ["Ga", "2h", 0.5, 0.5, 0.0874], ["Ga", "2h", 0.5, 0.5, 0.2957]]}}, "notes_on_the_results": {"notes": ["DFT reaches this structure both by itself and after a learned potential has taken the relaxation's first steps. No distortion of lower symmetry was looked for, except any that an order of spins or orbitals brings, so the crystal may be unstable against one.", "No lower state came from starting with parallel spins."]}, "run_times": {"relaxation_and_ground_state": ["The learned potential PET-MAD, first guess at the structure, which DFT may not use (10 atoms): 19 s on 4 vCPUs (AMD EPYC).", "r²SCAN single point, 6 runs (10 atoms): from 8 s (36 k-points, spin-polarised) to 23 s (50 k-points, spin-polarised) on 4 vCPUs (AMD EPYC), summing to 87 s.", "r²SCAN relaxation, 2 runs (10 atoms, 144 k-points): 8 s (2 steps) and 11 s (7 steps) on 16 vCPUs (AMD EPYC).", "r²SCAN relaxation (10 atoms, 50 k-points, 4 steps): 12 s on 4 vCPUs (AMD EPYC).", "r²SCAN single point with band energies (10 atoms, 256 k-points, bands at 100 k-points): 13 s on 16 vCPUs (AMD EPYC).", "Together these used 16 vCPU-minutes."]}}